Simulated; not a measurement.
{"formula": "BaZn2O3", "space_group": "Immm", "property": "point defect", "of": {"defect": "O vacancy", "site": ["O", "4j", 0.5, 0, 0.2146]}, "method": {"name": "DD-RSH-CAM supercell at one k-point, with the atoms held where r²SCAN left them after a search in PBEsol, and corrected for its size", "program": "VASP 6.6.1, with our DFT code for the band gap and the permittivities, and pydefect 0.10.1 for the correction", "known_error": "Seven anion vacancies' levels were 0.2 eV from measured ones on average."}, "notes": ["In our tests on nine oxides of Zn, Cd or main-group metals, DD-RSH-CAM's gap was always wider than the measured one, by 0.7 eV on average. So this gap may be too wide, and levels may lie nearer one edge or both than is given.", "The remaining notes are on the crystal's structure and ground state.", "The gap of an oxide of Zn, Cd, In or tetravalent Sn in r²SCAN is often half the real one."], "caution": "Some of these results are doubtful; see the notes after them.", "values": {"host_band_gap_eV": 4.41, "stable_charges": [2, 0], "further_charges_may_be_stable": true, "transition_levels": [{"charges": "+2/0", "above_valence_band_eV": 3.29, "below_conduction_band_eV": 1.13}]}, "structure": {"cell": {"a": 3.531, "b": 4.31, "c": 10.47}, "sites": [["Ba", "2a", 0, 0, 0], ["Zn", "4i", 0, 0, 0.3111], ["O", "2c", 0.5, 0.5, 0], ["O", "4j", 0.5, 0, 0.2146]], "relaxed_in": "r²SCAN", "starting_structure": "a calculated one from the Alexandria database"}, "ground_state": {"method": "r²SCAN", "program": "our DFT code", "energy_above_hull_meV_per_atom": 23, "magnetic_order": "none"}, "notes_on_the_results": {"notes": ["Charges from +2 to 0 were calculated, in a supercell of 54 atoms whose images lie 9.9 Å apart. There, at one mean-value k-point, away from Γ, VASP relaxed eight defect structures with PBEsol, and then, with r²SCAN, the best at each charge that the defect held. A relaxation stops, often at its first step in the second functional, once it is predicted to gain under 4 meV more in the first or 8 meV in the second, and that gain is counted. One that runs out of steps may have up to 50 meV left. The size correction (after Kumagai and Oba) uses a static permittivity of 16 to 39 by axis. Of two sites it is on the one that is lowest at a charge of +2, by 0.87 eV in PBEsol. Its other charges were started only there, and on another site its levels may differ.", "VASP then ran DD-RSH-CAM on three of the defect's structures and on the perfect cell, with the atoms held. Those are the states that were stable in r²SCAN or might become so, and the hybrid hasn't tested any other charge. The valence-band top is the perfect cell's highest level, moved by r²SCAN's step from its k-point to the true top, and the gap of 4.4 eV is DD-RSH-CAM's by our DFT code. DD-RSH-CAM's share of exact exchange falls from 100% at short range to 23% at long range, which is the inverse of the crystal's electronic permittivity, and is half way between at 0.3 Å.", "As the Fermi level rises through the gap, the defect's charge goes from +2 to 0. (+2/0) lies 3.29 eV above the valence-band top and 1.13 eV below the conduction-band bottom. It takes more than one electron at once, but there the charge +1 lies 0.09 eV higher, so near that a negative U isn't shown. No negative state was found to be stable in the gap.", "Counting from the valence-band top, the study from r²SCAN's energies, in HSE06's gap of 3.2 eV, has (+2/0) at 2.41 eV. That puts (+2/0) 0.74 eV below HSE06's conduction-band bottom.", "At a charge of +2, its 4 nearest Zn (at first 2.03 to 2.17 Å away) move about 0.2 Å outwards. At a charge of 0, its 4 nearest Zn (at first 2.03 to 2.17 Å away) move by up to 0.2 Å inwards.", "No run was made at a negative charge, since the search stops where PBEsol shows no level of the defect's own for more electrons, so such a state isn't ruled out."]}, "run_times": {"this_property": ["Our DFT code, r²SCAN DFPT permittivity and Born charges with their ground state (6 atoms, 200 k-points, further k-points of its own for the field's response): 26 s on 4 vCPUs (AMD EPYC).", "Our DFT code, RPA@r²SCAN dielectric matrix at one q-point with its ground state (6 atoms, 9 k-points, 715 empty bands, 150 eV screening cutoff): 11 s on 4 vCPUs (AMD EPYC).", "Our DFT code, DD-RSH-CAM single point (6 atoms, 128 k-points): 29 s on 16 vCPUs (Intel Xeon).", "Our DFT code, r²SCAN single point (6 atoms, 128 k-points): 3 s on 4 vCPUs (AMD EPYC 9R14).", "Our DFT code, HSE06 single point (6 atoms, 128 k-points): 16 s on 16 vCPUs (AMD EPYC).", "Our DFT code, r²SCAN single point with band energies (6 atoms, 243 k-points, bands at 4 k-points): 7 s on 4 vCPUs (Intel Xeon).", "Our DFT code, r²SCAN DFPT Γ-point phonons, permittivity and Born charges with their ground state (6 atoms, 200 k-points, further k-points of its own for the field's response): 15 s on 16 vCPUs (AMD EPYC).", "pydefect, finite-size charge corrections, 9 runs: 2 to 3 s each on 4 vCPUs, summing to 22 s.", "Its runs, timed or not, include those on the perfect crystal, and the semilocal search for the defect's structures."]}}